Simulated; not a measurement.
{"film": "amorphous In–Ga–Zn oxide (In:Ga:Zn = 3:1:1)", "defect": "one H in an oxygen vacancy", "method": "Plane-wave PAW DFT in VASP 6.6.1, with the potentials In_d, Ga_d_GW, Zn, O and H, at 450 eV, in a periodic amorphous cell of about 72 metal atoms, made self-consistent at the one k-point (¼, ¼, ¼). Each run begins with a rough one in PBEsol, which in a charged cell gives a BRMIX warning, as it starts from neutral atoms. Every run is a single point at a structure that r²SCAN relaxed in our DFT code, in a cell that a learned potential had quenched. A defect's structure is a minimum from a search about one site. It needn't be the lowest there, nor its charge the stable one. The cell has one defect for about 100 O, and a uniform background cancels any charge. Its O are matched to the perfect film's by the least movement, which also names any vacant site, and a distance from the defect is from the nearest of that site and its H. r²SCAN and LAK are meta-GGAs, and HSE06 is a screened hybrid. A quadrupole coupling, as NMR sees it, is C_Q = eQV_zz/h, where V_zz is the largest principal value in size of the electric field gradient at the nucleus, with the atoms at rest and no spin. η is that tensor's asymmetry, from 0 to 1, and near 1 the sign of C_Q means little. Q is 2.85783 for ²H, −25.58 for ¹⁷O, 772 for ¹¹⁵In, 107 for ⁷¹Ga and 122 for ⁶⁷Zn, in mb (Pyykkö, Mol. Phys. 116, 1328, 2018), the last good to 8%. The cores are frozen, so their polarisation is left out. The atoms described are any H, any hydroxyl's O, the nearest metal to any H on metal and, where electrons are trapped, the nearby metal or pair of metals whose spheres gain most s electrons in r²SCAN. Beside an H, those must also match the metals that hold the electrons in our DFT code. If that leaves no O or no metal, the most changed one is added, which is that within 4 Å whose 1s level the defect moves most, up or down. In, Ga and Zn count as bonded to O within 2.65, 2.35 and 2.5 Å, and to H within 2.45, 2.2 and 2.25, and H to O within 1.3.", "film's_making": "The film is modelled by 8 cubic, periodic and stoichiometric cells of 168 atoms, with no surface and no hydrogen of their own. A learned potential cooled each from a melt, at 10 K/ps from 1,900 to 700 K, at no pressure. r²SCAN relaxed the cells to zero pressure, though a cube keeps a shear stress of about 1 GPa, and aged them: it put a vacancy (neutral, and +2) or a proton at each O, or a hydride beside each metal atom, relaxed, undid that and relaxed again, and kept any form that was over 0.04 eV lower with no O–O or metal–metal bond. A wider search can still find lower ones. A sputtered or ALD film isn't made so, and its structure may differ.", "known_errors": "Against PySCF's r²SCAN with all electrons in 11 small molecules, the gradients at In, Ga and Zn were on average 10 to 12% too small with the usual potentials, and 2 to 4% with semicore ones, which free the next s and p shells. With either they were about 4% too small at O, and 3% too large at H. In four cells of amorphous InGaZnO₄, semicore potentials raised In's by 10%, Ga's by 9% and Zn's by 4%. No value here is corrected for that. In five defects' cells with the usual potentials, a cutoff of 600 eV or four k-points moved an element's in r²SCAN by under 1% on average. No larger cell was tried, and no second code has repeated a film.", "lab_check": "Against seven measured couplings of Zn, Ga and O in crystalline oxides and hydroxides, r²SCAN's median miss was 20%, which misses our bar of 15%, LAK's 20% and HSE06's 18%. r²SCAN's were 20 to 26% too small at three Ga, 43% at the one Zn, and up to 17% too large at three O. With semicore potentials, which we tried afterwards, its median miss was 18%. We found none at In or H, or in a film.", "series": "Quadrupole couplings: single H atoms in oxygen vacancies in amorphous In–Ga–Zn oxide (In:Ga:Zn = 3:1:1)", "cell": {"name": "cell 4, site 144", "atoms_with_no_defect": "In42 Ga14 Zn14 O98", "side_Å": 13.01, "film's_density_g/cm³": 6.27}, "charge": "−1", "hydrogen_is": "H on metal", "metals_about_the_vacant_site_in_the_perfect_film": "InZn3", "atoms_within_4_Å_of_the_defect_or_described_below,_by_their_numbers_in_this_cell,_xyz_in_Å": "the vacant site: 2.14 -0.07 0.16; H 167: 0.00 0.00 0.00; Zn 56: 3.43 -0.62 0.84; Ga 47: -1.62 -0.28 -0.72; In 23: 0.77 0.04 1.63; Zn 57: 2.20 -1.31 -1.24; O 116: -2.07 1.39 0.12; O 103: -0.82 -0.71 -2.31; O 92: 2.57 0.14 2.69; O 117: 2.16 2.22 -1.27; Zn 65: 3.82 2.04 -0.23; O 125: 4.87 0.40 -0.03; O 154: 0.71 -2.36 1.28; O 112: -2.43 -1.24 0.63; O 80: 0.53 2.20 1.86; O 150: -0.93 -0.59 2.88; O 139: 3.25 -0.51 -2.81; Zn 64: 4.81 -0.97 -1.60; O 126: 4.27 -2.09 1.84; In 6: -1.27 -2.52 1.94; Zn 68: 3.00 1.40 -2.81; In 8: -2.80 0.41 2.13; In 14: -1.26 3.13 1.07; O 97: 3.65 2.87 1.53; O 102: 1.39 -2.94 -1.95; O 122: -3.22 0.19 -1.83; In 9: 2.47 -3.15 2.31; Zn 69: 4.08 1.62 3.12; O 123: -1.32 -3.61 -0.97; In 31: -0.69 -2.74 -2.82", "about_this_form": ["A wider search in r²SCAN has since found a lower form at this site and charge.", "In r²SCAN this form's highest filled level lies over the conduction edge or within 0.3 eV of it, so in a larger cell the band may take its electrons.", "Its H is bonded as at charge +1, and metals nearby trap the two further electrons. Except in Ga-rich films with no In, such forms nearly always lie over their site's form at +1 in HSE06, even with the Fermi level at the conduction edge."], "nuclei": [{"nucleus": "²H of atom 167", "is": "an H on metal", "neighbours_(and_how_many_O_each_metal_has)": "Ga at 1.79 Å (4 O), In at 1.80 Å (4 O); nearest O at 2.50 and 2.55 Å", "C_Q_MHz": {"r²SCAN": 0.072, "LAK": 0.074, "HSE06": 0.074}, "η": {"r²SCAN": 0.17, "LAK": 0.17, "HSE06": 0.17}}, {"nucleus": "¹⁷O of atom 103", "is": "the most changed O within 4 Å", "neighbours_(and_how_many_O_each_metal_has)": "Ga at 1.83 Å (4 O), In at 2.09 Å (6 O), In at 2.27 Å (6 O)", "from_the_defect_Å": 2.55, "in_the_perfect_film": "Ga at 1.80 Å (4 O), Zn at 2.03 Å (4 O), In at 2.17 Å (6 O)", "moved_from_there_Å": 0.66, "in_the_perfect_film_in_r²SCAN": {"C_Q_MHz": 4.79, "η": 0.61}, "C_Q_MHz": {"r²SCAN": 3.55, "LAK": 3.29, "HSE06": 3.68}, "η": {"r²SCAN": 0.82, "LAK": 0.8, "HSE06": 0.84}}, {"nucleus": "⁷¹Ga of atom 47", "is": "the nearest metal to an H on metal", "neighbours": "O at 1.83, 1.84, 1.92 and 2.01 Å; H at 1.79 Å; nearest metal Ga at 2.99 Å", "from_the_defect_Å": 1.79, "in_the_perfect_film": "O at 1.80, 1.82, 1.88 and 1.89 Å; nearest metal Ga at 3.03 Å", "moved_from_there_Å": 0.11, "in_the_perfect_film_in_r²SCAN": {"C_Q_MHz": -24.1, "η": 0.86}, "C_Q_MHz": {"r²SCAN": -25.3, "LAK": -25.4, "HSE06": -26.8}, "η": {"r²SCAN": 0.1, "LAK": 0.09, "HSE06": 0.11}}, {"nucleus": "⁶⁷Zn of atom 57", "is": "a metal with a share of the trapped electrons", "neighbours": "O at 1.96 and 2.06 Å; nearest metal Zn at 2.51 Å", "from_the_defect_Å": 1.87, "in_the_perfect_film": "O at 1.96, 2.03, 2.03 and 2.04 Å; nearest metal Zn at 3.12 Å", "moved_from_there_Å": 0.69, "s_electrons_gained_in_r²SCAN": 0.15, "in_the_perfect_film_in_r²SCAN": {"C_Q_MHz": 20.6, "η": 0.44}, "C_Q_MHz": {"r²SCAN": 37.0, "LAK": 38.0, "HSE06": 37.9}, "η": {"r²SCAN": 0.57, "LAK": 0.57, "HSE06": 0.59}}, {"nucleus": "⁶⁷Zn of atom 56", "is": "a metal with a share of the trapped electrons", "neighbours": "O at 1.96, 1.97 and 2.18 Å; nearest metal Zn at 2.51 Å", "from_the_defect_Å": 1.55, "in_the_perfect_film": "O at 1.91, 1.98, 2.06, 2.11 and 2.25 Å; nearest metal Zn at 2.56 Å", "moved_from_there_Å": 0.66, "s_electrons_gained_in_r²SCAN": 0.1, "in_the_perfect_film_in_r²SCAN": {"C_Q_MHz": 17.8, "η": 0.94}, "C_Q_MHz": {"r²SCAN": 19.5, "LAK": 20.2, "HSE06": 20.2}, "η": {"r²SCAN": 0.18, "LAK": 0.16, "HSE06": 0.15}}], "other_atoms_within_4_Å": {"columns": "the atom (and its neighbours), its distance from the defect in Å, C_Q in MHz in the perfect film in r²SCAN, the same here in r²SCAN, LAK and HSE06, and η here in r²SCAN", "rows": ["In 23 (4 O and 1 H, was 5 O) 1.80 -169 -289 -288 -303 0.12", "O 116 (In2Ga2) 2.50 3.61 2.31 2.11 2.45 0.34", "O 92 (In2Zn2) 2.57 4.26 4.98 4.70 5.14 0.65", "O 117 (GaZn2) 2.71 4.88 4.35 4.08 -4.48 0.96", "Zn 65 (4 O) 2.73 26.0 27.2 27.8 27.5 0.13", "O 125 (InZn3) 2.77 2.26 2.69 2.55 2.76 0.32", "O 154 (In4) 2.78 2.79 -2.97 -2.85 -3.11 0.89", "O 112 (In2Ga) 2.80 3.09 3.05 2.85 3.17 0.78", "O 80 (In4) 2.93 2.52 1.85 1.80 1.90 0.82", "O 150 (In3Zn) 3.08 -3.20 -2.30 -2.24 -2.32 0.57", "O 139 (Zn4) 3.21 -0.81 1.99 1.84 2.10 0.70", "Zn 64 (4 O) 3.32 -14.3 -12.6 -12.7 -13.0 0.79", "O 126 (In2GaZn) 3.38 2.44 -2.28 -2.18 -2.41 0.75", "In 6 (5 O) 3.42 299 277 274 290 0.95", "Zn 68 (4 O) 3.43 25.1 45.4 46.2 45.8 0.18", "In 8 (6 O) 3.54 202 217 216 228 0.42", "In 14 (6 O) 3.54 153 156 153 166 0.35", "O 97 (In2Zn2) 3.58 1.93 -1.41 -1.33 -1.42 0.95", "O 102 (In3Zn) 3.64 2.62 2.33 2.16 2.39 0.54", "O 122 (In2Ga2, was In2Ga) 3.71 3.32 2.15 2.03 2.23 0.73", "In 9 (5 O) 3.77 211 218 217 230 0.41", "Zn 69 (5 O) 3.92 8.6 -6.8 -7.0 -7.0 0.93", "O 123 (In2Ga) 3.96 3.08 3.05 2.87 3.12 0.28", "In 31 (6 O) 3.99 -197 138 136 146 0.73"]}, "run_times": ["r²SCAN ground state, with core levels and field gradients, in VASP, 2 runs (168 atoms): 694 to 842 s each on 16 vCPUs (AMD EPYC, Intel Xeon).", "LAK ground state, with core levels and field gradients, in VASP (168 atoms): 671 s on 16 vCPUs (Intel Xeon).", "HSE06 ground state, with core levels and field gradients, in VASP (168 atoms): 2,486 s on 16 vCPUs (Intel Xeon)."]}